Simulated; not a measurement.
{"formula": "Sc4C3", "space_group": "I-43d", "property": "point defect", "of": {"defect": "N on C's site"}, "method": {"name": "DD-RSH-CAM supercell at one k-point, with the atoms held where r²SCAN left them after a search in PBEsol, and corrected for its size", "program": "VASP 6.6.1, with our DFT code for the band gap and the permittivities, and pydefect 0.10.1 for the correction", "known_error": "Seventeen donors' levels were 0.19 eV from measured ones on average, but the six deeper than 0.1 eV were 0.4 off and the worst 1.7."}, "notes": ["Charges from +1 to −1 were calculated, in a supercell of 56 atoms whose images lie 10.2 Å apart. There, at one mean-value k-point, away from Γ, VASP relaxed nine defect structures with PBEsol, and then, with r²SCAN, the best at each charge that the defect held. A relaxation stops, often at its first step in the second functional, once it is predicted to gain under 4 meV more in the first or 8 meV in the second, and that gain is counted. One that runs out of steps may have up to 50 meV left. The size correction (after Kumagai and Oba) uses a static permittivity of 52.", "A DX centre isn't ruled out, since the search has missed that deep state of charge −1 in other such donors. Only the nearest neighbours are listed, so longer bonds may be left out.", "A shallow level's depth isn't the hybrid's own, since the model takes its mass and permittivity from the study in r²SCAN.", "The remaining notes are on the crystal's structure and ground state.", "In an intermetallic compound, boride, carbide or silicide of a transition metal, the gap in r²SCAN can be too wide as well as too narrow."], "values": {"host_band_gap_eV": 0.86, "stable_charges": [1, 0], "further_charges_may_be_stable": true, "transition_levels": [{"charges": "+1/0", "above_valence_band_eV": 0.86, "below_conduction_band_eV": 0.0, "kind": "shallow donor"}]}, "structure": {"cell": {"a": 7.203}, "sites": [["Sc", "16c", 0.0491, 0.0491, 0.0491], ["C", "12a", 0.375, 0, 0.25]], "relaxed_in": "r²SCAN", "starting_structure": "a calculated one from the Materials Project"}, "ground_state": {"method": "r²SCAN", "program": "our DFT code", "energy_above_hull_meV_per_atom": 0, "magnetic_order": "none"}, "notes_on_the_results": {"notes": ["VASP then ran DD-RSH-CAM on three of the defect's structures and on the perfect cell, with the atoms held. Those are the states that were stable in r²SCAN or might become so, and the hybrid hasn't tested any other charge. The valence-band top is the perfect cell's highest level, moved by r²SCAN's step from its k-point to the true top, and the gap of 0.9 eV is DD-RSH-CAM's by our DFT code. DD-RSH-CAM's share of exact exchange falls from 100% at short range to 6% at long range, which is the inverse of the crystal's electronic permittivity, and is half way between at 0.3 Å.", "As the Fermi level rises through the gap, the defect's charge goes from +1 to 0. (+1/0) is shallow: no deeper state of its electron was found, and a hydrogen-like model with a calculated band mass of 0.38 free-electron masses binds it by under 0.01 eV. No negative state was found to be stable in the gap (though the crossing (+1/−1) lies only 0.16 eV inside the conduction band).", "Counting from the valence-band top, the study from r²SCAN's energies, in HSE06's gap of 1.0 eV, has (+1/0) shallow, under 0.01 eV from the conduction-band bottom by a hydrogen-like model.", "At a charge of +1, it has 4 Sc at 2.22 Å, where C had 4 Sc at 2.25 Å.", "In DD-RSH-CAM some of the charge is in a band at a charge of 0, so that state is left out.", "These further numbers aren't settled. A state at a charge of 0 isn't counted, since some of the charge is in a band. If it is counted, then by DD-RSH-CAM's own states, at +1, 0 and −1, (+1/0) lies 0.16 eV inside the conduction band. The energy of so spread an electron depends on the cell. At its one k-point, the perfect crystal's lowest empty level lies 0.38 eV above the conduction-band bottom, and the electron gains up to 0.13 eV by exchange with itself."]}, "run_times": {"this_property": ["Our DFT code, r²SCAN DFPT permittivity and Born charges with their ground state (14 atoms, 6×6×6 k-mesh, 10×10×10 k-mesh for the density and further k-points of its own for the field's response): 34 s on 16 vCPUs (AMD EPYC).", "Our DFT code, RPA@r²SCAN dielectric matrix at one q-point with its ground state (14 atoms, 2×2×2 k-mesh, 780 empty bands, 150 eV screening cutoff): 13 s on 16 vCPUs (Intel Xeon).", "Our DFT code, DD-RSH-CAM single point (14 atoms, 5×5×5 k-mesh): 49 s on 16 vCPUs (Intel Xeon).", "Our DFT code, DD-RSH-CAM's screened stand-in single point with band energies (14 atoms, 5×5×5 k-mesh, bands at 2 k-points): 77 s on 16 vCPUs (AMD EPYC).", "Our DFT code, r²SCAN single point (14 atoms, 4×4×4 k-mesh): 8 s on 4 vCPUs (AMD EPYC).", "Our DFT code, HSE06 single point with band energies (14 atoms, 5×5×5 k-mesh, bands at 2 k-points): 63 s on 16 vCPUs (AMD EPYC).", "Our DFT code, r²SCAN single point with band energies (14 atoms, 5×5×5 k-mesh, bands at 4 k-points): 8 s on 4 vCPUs (AMD EPYC).", "Our DFT code, r²SCAN DFPT Γ-point phonons, permittivity and Born charges with their ground state (14 atoms, 6×6×6 k-mesh, 10×10×10 k-mesh for the density and further k-points of its own for the field's response): 57 s on 16 vCPUs (AMD EPYC).", "pydefect, finite-size charge corrections, 10 runs: 2 s each on 4 vCPUs, summing to 20 s.", "Its runs, timed or not, include those on the perfect crystal, and the semilocal search for the defect's structures."]}}